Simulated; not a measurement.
{"formula": "LiNiPdO4", "space_group": "Imma", "property": "magnetic ground state among collinear orders", "method": {"name": "r²SCAN+U (U = 2.4 eV on Ni)", "program": "dft", "known_error": "On oxides and halides with a U in our tests, it told rightly whether a magnet has a net moment or is an antiferromagnet in 158 of 184, missed measured ordered moments by 0.3 μB on average, and gave an order to 10 of 11 that really have none. Its competing phases and elements may have used any of our builds. Put on one zero, their energies agreed within 0.13 meV per atom in nine of ten, but about one magnetic run in fifty ended in another state."}, "notes": ["The moments are spins alone, and a site's is that within a sphere whose radius is about 0.4 of its atom's shortest bond.", "A label such as O1 counts that element's sites, in the structure's order.", "In our tests on oxides, the gap in r²SCAN with a U missed measured ones by 0.5 eV on average, and was about as often too wide as too narrow."], "caution": "Some of these results are doubtful; see the notes after them.", "structure": {"cell": {"a": 5.638, "b": 5.969, "c": 8.535}, "sites": [["Li", "4e", 0, 0.25, 0.6391], ["Ni", "4c", 0.25, 0.25, 0.25], ["Pd", "4a", 0, 0, 0], ["O", "8h", 0, 0.0366, 0.2326], ["O", "8i", 0.2349, 0.25, 0.0042]], "relaxed_in": "r²SCAN+U (U = 2.4 eV on Ni)", "starting_structure": "a calculated one from the Alexandria database"}, "values": {"magnetic_order": "ferromagnetic", "kind_of_order_is_decided_in_this_method": false, "net_moment_μB_per_formula_unit": 1.0, "magnetisation_T": 0.16, "site_moments_μB": {"Ni": 1.01, "O1": -0.09, "O2": 0.08}, "list_of_orders": [{"order": "parallel spins", "energy_meV_per_magnetic_atom": 0}, {"order": "spins opposed in none of the Ni–Ni pairs at 2.82 Å, half at 5.21 Å and all at 5.97 Å", "energy_meV_per_magnetic_atom": 0.8}, {"order": "spins opposed in none of the Ni–Ni pairs at 2.82 Å, all at 5.21 Å and none at 5.97 Å", "energy_meV_per_magnetic_atom": 1.7}, {"order": "spins opposed in half of the Ni–Ni pairs at 2.82 Å, half at 5.21 Å and none at 5.97 Å", "energy_meV_per_magnetic_atom": 2.5}, {"order": "spins opposed in all of the Ni–Ni pairs at 2.82 Å, all at 5.21 Å and none at 5.97 Å", "energy_meV_per_magnetic_atom": 4.4}]}, "ground_state": {"method": "r²SCAN+U", "program": "dft", "energy_above_hull_meV_per_atom": 0}, "notes_on_the_results": {"notes": ["By their coarse meshes of k-points, the list's energies can be several meV off.", "The magnetic order is undecided, since the lowest states are too close to rank with confidence. One of them has opposed spins and no net moment, and the values are for another.", "This is the lowest state found from nine collinear starts. The list's distances and energies, per Ni, are from rougher runs with fewer k-points, on the structure relaxed from parallel spins. With the full k-points, and relaxed only where that promised a gain, the best other state lies 0.8 meV per Ni higher. The gap depends on the order: in r²SCAN+U and on the same k-points, another state, with opposed spins and no net moment, has a gap that is 0.24 eV wider. In the rougher runs, an opposed order at +2.5 meV per Ni has a gap in r²SCAN+U that is 0.34 eV wider than parallel spins'. The list leaves out further states, from +2.5 up.", "The electrons with a U may settle in several states, and this is the lowest that a search found in this cell."]}}